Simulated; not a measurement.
{"property": "adsorption energy", "adsorbate": "NO", "adsorbate_name": "nitric oxide", "adsorbate_formula": "NO", "surface": "bare Cu(111)", "series": ["Adsorption of light diatomic gases on bare Cu(111), changing the molecule", "Adsorption of NO on the close-packed faces of bare metals, changing the metal", "Adsorption of NO on the metals, nitrides and oxides that meet in selective deposition, changing the surface"], "definition": "The energy of the slab with one adsorbate, less those of the relaxed clean slab and the free adsorbate, so that a negative one means binding. It has no zero-point, thermal or spin–orbit term.", "method": "Plane-wave PAW DFT, with a dipole correction and Gaussian smearing of 0.2 eV, extrapolated to none. r²SCAN+rVV10 relaxed the slabs at a cutoff of 570 eV with a shifted 2×2 mesh, and their energies are single points with a shifted 4×4 mesh. rev-vdW-DF2, vdW-DF2 and RPBE each relaxed the lowest structure and its references again, with no search of its own (so a looser form may be lower in it) and with the slab scaled to its own lattice, at 510 eV (570 for vdW-DF2). The free adsorbate is in a box, at Γ with 0.01 eV of smearing. The DFT code's cutoffs are the middle of a smooth edge, and its single points have its search for lower electronic states. Its runs with the adsorbate are spin-polarised, with a free moment.", "slab": "The slab was cut from the bulk crystal, with 4 atomic layers. The lowest 2 are held at the bulk's places. Its cell has 64 Cu, and one adsorbate on one side, which is 1.14 per nm².", "search": "The learned potential PET-MAD with D3 and another learned potential proposed poses from 208 starts and 24 further moves. DFT took a few steps in 10 trials, and went on to relax 2. The search was for the whole molecule, and didn't look for its reactions, whose products may lie much lower. Starts were put in contact, so a barrier may lie between the gas and a structure here.", "known_errors": "Against 21 measured energies of atoms, CH₃, CO and NO on late transition metals, most at a higher coverage than ours, r²SCAN+rVV10 failed our check. It missed them by 0.55 eV on average (23% of their mean), always binding too strongly, and changes between like cases by 0.14 eV (38%). The other methods' errors in the energies were 20% in rev-vdW-DF2, 8% in vdW-DF2 and 8% in RPBE. For CO and NO alone r²SCAN+rVV10's error was 51%, and it put CO on another site on 4 of 5 metals where it is measured on top. Against the RPA on its own structures, on Cu, Ru, Mo and TiN, r²SCAN+rVV10 bound molecules more strongly by 0.42 eV on average (44%, in 38 cases), and atoms and radicals by 0.45 eV (12%, in 17). rev-vdW-DF2 did so by 21% and 13%. In 70 random cases, two searches that were at least as thorough as this one differed by over 0.05 eV in five (by up to 1.2 eV, or about 50%), and in a sixth only one of them found a minimum with the molecule whole. So a lower structure is missed in a few per cent or more. In 25 cases, 1.3 to 2 times the area moved the energy by 0.02 eV on average (1%), and 0.19 at most. On ten metallic faces two more held layers moved CO's and O's energies by 0.06 eV on average (2%), and by 0.13 at most.", "adsorption_energy_eV": {"r²SCAN+rVV10": -1.29, "rev-vdW-DF2": -1.25, "vdW-DF2": -0.75, "RPBE": -0.72}, "agreement": "The 4 functionals agree on the sign. They span 0.57 eV, or 44% of r²SCAN+rVV10's value.", "log10_of_the_desorption_rate_per_s": {"about": "Only an estimate, which takes the binding energy for the barrier. Its prefactor of 1e15 per second is assumed, and could be off by two or three powers of ten. Each 0.1 eV of error in the energy is about another, and r²SCAN+rVV10 mostly binds too strongly, so the true rate is probably higher, and may lie outside the range. A reaction may come first.", "150 °C": {"r²SCAN+rVV10": 0, "range_over_the_functionals": [0, 6]}, "300 °C": {"r²SCAN+rVV10": 4, "range_over_the_functionals": [4, 9]}}, "in_r²SCAN+rVV10": {"geometry": {"about": "A bond here is a distance within 0.4 Å of the sum of two covalent radii, or 0.3 Å with H.", "binding": "Its N is bonded to 3 Cu of the surface, in a hollow with no atom of the next layer beneath it.", "bonds_to_the_surface": {"adsorbate N to surface Cu": {"ang": [1.97, 1.97, 1.98], "bond_index_ICOBI": [0.26, 0.26, 0.26]}}, "height_of_its_lowest_N_over_the_outermost_Cu_ang": 1.35, "its_most_changed_bonds_free_and_adsorbed_ang": {"N–O": [[1.146, 1.202]]}, "largest_move_in_the_slab_but_for_H_ang": {"Cu": 0.09}, "shortest_distance_to_its_periodic_images_ang": 10.07}, "parts_of_the_energy_eV": {"straining_the_slab": 0.07, "straining_the_adsorbate": 0.14, "joining_the_two_in_those_shapes": -1.5}, "rVV10's_term_within_the_whole_eV": -0.16, "bader_charges_e": {"net_on_the_adsorbate's_atoms": -0.57, "at_its_closest_bonds_before_and_after": {"adsorbate N": [0.45, -0.18], "surface Cu": [-0.03, 0.16]}}, "dipole_of_the_free_adsorbate_debye": 0.18, "work_function_clean_and_covered_eV": [4.93, 5.11], "d_band_centre_of_the_clean_site_from_the_fermi_level_eV": {"Cu": -2.6}, "moments_muB": {"free_adsorbate": 1.0, "clean_slab": 0.0, "slab_with_the_adsorbate": 0.7, "of_which_on_the_adsorbate_by_hirshfeld": 0.58}, "vibrations": {"about": "Harmonic and unscaled. The slab is fixed but for atoms bonded to the adsorbate (unless 6.5 or more times as heavy as their partner), so some modes are partly the slab's. The zero-point change is with all of it fixed. The adsorbed list has only modes with over 12% of their kinetic energy on the adsorbate. Modes against the surface are rough, and those under 100 cm⁻¹ aren't listed.", "free_per_cm": [1957], "adsorbed_per_cm": [1487, 319, 310, 290, 193, 191, 184], "change_of_zero_point_energy_on_adsorption_eV": 0.04}, "other_relaxed_structures": [{"binding": "Its N is bonded to 3 Cu of the surface, in a hollow with an atom of the next layer beneath it.", "closest_bonds": ["adsorbate N to surface Cu, 1.97 Å", "adsorbate N to surface Cu, 1.98 Å"], "energy_from_the_same_zero_eV": -1.24}], "structure": {"about": "In Å, from the slab's nearest atom, with z along the outward normal.", "cell_ang": [[10.07, 0.0, 0.0], [-5.035, 8.721, 0.0], [0.0, 0.0, 23.0]], "adsorbate": ["N -1.28 -0.76 1.29", "O -1.29 -0.76 2.49"], "nearest_atoms_of_the_slab": ["Cu 0.00 0.00 0.00", "Cu -1.30 -2.26 0.00", "Cu -2.59 -0.01 0.01", "Cu 1.25 -2.23 -0.09", "Cu -3.84 -2.23 -0.09", "Cu -1.29 2.18 -0.09", "Cu -2.54 -1.49 -2.09", "Cu -1.29 0.68 -2.09", "Cu -0.04 -1.48 -2.10", "Cu 2.49 -0.03 -0.07"]}}, "as_the_other_functionals_relaxed_it": {"rev-vdW-DF2": {"lattice_longer_by_percent": 1.3, "bond_from_its_N_to_Cu_ang": 1.99}, "vdW-DF2": {"lattice_longer_by_percent": 5.4, "bond_from_its_N_to_Cu_ang": 2.04}, "RPBE": {"lattice_longer_by_percent": 3.2, "bond_from_its_N_to_Cu_ang": 2.02}}, "orbital_levels_from_the_vacuum_eV": {"about": "An empty level within 1.2 eV of the vacuum is left out.", "r²SCAN+rVV10": {"free_adsorbate": {"highest_filled": -4.91, "lowest_empty": -3.91}}}, "runs_below": "They are those on the slab with its adsorbate, and any that ran out of memory. The references' had like inputs, and are left out with their warnings. The first steps were stopped after six on purpose, which the DFT code can call a failure.", "run_times": ["relaxations with a learned potential, and not DFT (66 atoms): 17 s on one shared H100.", "search for poses with the learned potential PET-MAD-S 1.6.0 and D3 (66 atoms): 634 s on 16 vCPUs (AMD EPYC).", "r²SCAN+rVV10 first steps from several poses in the DFT code, 3 runs (66 atoms): 848 to 2,772 s each on 8 vCPUs (AMD EPYC).", "r²SCAN+rVV10 forces at displaced structures, for vibrations, in the DFT code (66 atoms): 4,060 s on 8 vCPUs (Intel Xeon).", "r²SCAN+rVV10 single point, 2 runs (66 atoms): 475 to 2,290 s each on 16 vCPUs (AMD EPYC, Intel Xeon).", "rev-vdW-DF2 relaxation (66 atoms): 173 s on 8 vCPUs (AMD EPYC).", "rev-vdW-DF2 single point (66 atoms): 89 s on 8 vCPUs (AMD EPYC).", "vdW-DF2 relaxation (66 atoms): 316 s on 8 vCPUs (AMD EPYC).", "vdW-DF2 single point (66 atoms): 102 s on 16 vCPUs (AMD EPYC).", "RPBE relaxation (66 atoms): 168 s on 8 vCPUs (AMD EPYC).", "RPBE single point (66 atoms): 57 s on 16 vCPUs (AMD EPYC)."]}